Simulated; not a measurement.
{"formula": "CuGa2AsSe2", "space_group": "I-4m2", "property": "surface energy and band edges", "of": {"face": "(1 1 6)", "termination": "CuGa2AsSe2, with CuGa2AsSe2 at 1.99 Å beneath it as cut"}, "method": {"name": "r²SCAN on a slab, with HSE06 for the band edges that are marked so", "program": "dft", "known_error": "In our tests on ten faces, ionisation energies were on average 0.4 eV off in HSE06 and 0.8 in r²SCAN, and up to 1.1 and 1.7 too low (MgO), and seven faces' affinities 0.3 and 0.4 eV off on average, and up to 0.9 and 1.2; the surface energy is untested."}, "notes": ["The cut breaks 3.0 Cu–Se (2.40 Å), 3.0 Ga–As (2.44 Å) and 3.0 Ga–Se (2.46 Å) bonds per nm², for the two new faces together.", "The slab is bare and stoichiometric. A learned potential (PET-OMat) chose its cut and starting positions, from which r²SCAN relaxed it, with its middle held. A reconstruction may have been missed.", "The remaining notes are on the crystal's structure and ground state.", "r²SCAN puts Cu's and Ag's filled d levels too high, so such a compound's gap is typically 0.6 to 1.1 eV too narrow, and can close."], "values": {"surface_energy_J_per_m2": 0.51, "ionisation_energy_eV": 4.83, "electron_affinity_eV": 4.64, "ionisation_energy_hse06_eV": 5.34, "electron_affinity_hse06_eV": 4.45, "gap_at_face_eV": 0.19, "tensile_surface_stress_averaged_over_directions_N_per_m": 0.5, "outer_atoms_move_out_from_slab_middle_A": {"Se": {"least": 0.03, "greatest": 0.3}, "Ga": -0.5, "Cu": -0.55, "As": 0.25}}, "structure": {"cell": {"a": 3.963, "c": 16.921}, "sites": [["Cu", "2a", 0, 0, 0], ["Ga", "4e", 0, 0, 0.3337], ["As", "2c", 0, 0.5, 0.25], ["Se", "4f", 0, 0.5, 0.5803]], "relaxed_in": "r²SCAN", "starting_structure": "a calculated one, made by putting other elements into a structure from the Materials Project or the Crystallography Open Database and relaxing it with the learned potential PET-OMat", "slab": {"atoms": 54, "thickness_A": 17.9, "surface_cell": {"a": 5.6, "b": 11.93, "gamma": 90.0}}}, "ground_state": {"method": "r²SCAN", "program": "dft", "energy_above_hull_meV_per_atom": 12, "magnetic_order": "none"}, "run_times": {"this_property": ["The learned potential PET-OMat, first guess at the structure, which DFT may not use (6 atoms): 12 s on 4 vCPUs (Intel Xeon).", "The learned potential PET-OMat, screening and relaxations of candidate slabs, 3 runs (at most 128 atoms): from 24 s (1 face) to 3.0 min (13 faces) on 16 vCPUs, summing to 4.2 min.", "r²SCAN relaxation in a fixed cell, 7 runs (cell with vacuum): from 12 s (24 atoms, 16 k-points, 4 steps) to 4.5 min (54 atoms, 30 k-points, 7 steps) on 16 vCPUs (AMD EPYC), summing to 10 min.", "r²SCAN single point, 5 runs: from 24 s (24 atoms, 9 k-points, cell with vacuum) to 60 s (36 atoms, 6 k-points, cell with vacuum) on 4 vCPUs, summing to 3.1 min.", "r²SCAN single point, 7 runs: from 29 s (36 atoms, 25 k-points, cell with vacuum) to 3.9 min (54 atoms, 56 k-points, cell with vacuum) on 16 vCPUs (AMD EPYC), summing to 9.3 min.", "r²SCAN single point with band energies, 3 runs (cell with vacuum): from 67 s (36 atoms, 25 k-points, bands at 28 k-points) to 4.2 min (54 atoms, 56 k-points, bands at 21 k-points) on 16 vCPUs (AMD EPYC), summing to 7.6 min.", "r²SCAN single point with band energies, 2 runs (6 atoms, bands at 1 k-point): 10 s (144 k-points) and 11 s (147 k-points) on 4 vCPUs (AMD EPYC).", "HSE06 single point with band energies, 2 runs (6 atoms, 147 k-points): 27 s (bands at 3 k-points) and 30 s (bands at 1 k-point) on 16 vCPUs (AMD EPYC).", "HSE06 single point, 3 runs: from 22 s (6 atoms, 147 k-points) to 89 min (36 atoms, 6 k-points, cell with vacuum) on 16 vCPUs (AMD EPYC), summing to 93 min.", "HSE06 single point, unfinished (36 atoms, 12 k-points, cell with vacuum): 5.0 h on 16 vCPUs (AMD EPYC).", "Together these used 114 vCPU-hours.", "These runs were for 3 cuts of its faces together."]}}